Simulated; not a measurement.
{"formula": "Mg11Ni4Sn9", "space_group": "Cmmm", "property": "Mössbauer parameters", "of": {"nucleus": "119Sn"}, "method": {"name": "r²SCAN", "program": "dft", "known_error": "In our tests its isomer shifts missed 27 measured ones by 0.12 mm/s on average, and its splittings were typically a quarter off, and too large for tin(II)."}, "notes": ["The parameters are for atoms at rest. Velocities are for the γ ray of 23.87 keV. The splitting has the sign of eQVzz, for the excited level's tabulated quadrupole moment Q of −132 mb (Stone, IAEA, INDC(NDS)-0833, 2021). A site's number counts its element's sites in the structure's order.", "The isomer shift is against CaSnO₃ or SnO₂, from the density at the nucleus by a straight line that is fitted to the measured shifts of 27 sites. How well it ranks similar crystals hasn't been tested.", "Spin–orbit coupling is left out, which can move the gradients at and beside Sn. In our tests it moved some heavy elements' by next to nothing, and Bi's in Bi₂Se₃ by over half.", "The remaining notes are on the crystal's structure and ground state.", "r²SCAN puts grey tin, the reference for Sn, about 0.1 eV per atom too far below white tin, the metal (against the real difference in Mehl et al., arXiv:2010.07168). So a metal's formation energy can be about 0.1 eV too high for each Sn atom, as our fit to measured intermetallics also finds, with a wide scatter. That changes its energy above the hull only where elemental Sn is a competing phase."], "values": {"sites": {"Sn1": {"isomer_shift_mm_per_s": 1.67, "quadrupole_splitting_mm_per_s": -1.71, "Vzz_1e21_V_per_m2": 19.7, "asymmetry": 0.54, "Vzz_axis": "along c"}, "Sn2": {"isomer_shift_mm_per_s": 2.18, "quadrupole_splitting_mm_per_s": -0.81, "Vzz_1e21_V_per_m2": 9.48, "asymmetry": 0.48, "Vzz_axis": "at 84° to its shortest bond (to Ni)"}, "Sn3": {"isomer_shift_mm_per_s": 2.21, "quadrupole_splitting_mm_per_s": -1.03, "Vzz_1e21_V_per_m2": 11.8, "asymmetry": 0.53, "Vzz_axis": "at 79° to its shortest bond (to Ni)"}}, "mean_isomer_shift_mm_per_s": 2.14}, "structure": {"cell": {"a": 12.817, "b": 17.951, "c": 4.235}, "sites": [["Mg", "2a", 0, 0, 0], ["Mg", "4g", 0.3106, 0, 0], ["Mg", "4i", 0, 0.1749, 0], ["Mg", "4i", 0, 0.3769, 0], ["Mg", "8p", 0.2456, 0.3375, 0], ["Ni", "8q", 0.1571, 0.4137, 0.5], ["Sn", "2c", 0.5, 0, 0.5], ["Sn", "8q", 0.1181, 0.27, 0.5], ["Sn", "8q", 0.139, 0.0829, 0.5]], "relaxed_in": "r²SCAN", "starting_structure": "a calculated one from the Alexandria database"}, "ground_state": {"method": "r²SCAN", "program": "dft", "energy_above_hull_meV_per_atom": 103, "magnetic_order": "none"}, "notes_on_the_results": {"notes": ["By Löwdin's projections, Sn1's valence shell holds 1.60 s and 3.74 p electrons, of which the p orbital along the axis of Vzz holds 1.20 electrons, and the two across it 1.27 each on average; Sn2's valence shell holds 1.69 s and 3.46 p electrons, of which the p orbital along the axis of Vzz holds 0.99 electrons, and the two across it 1.23 each on average; Sn3's valence shell holds 1.69 s and 3.42 p electrons, of which the p orbital along the axis of Vzz holds 0.94 electrons, and the two across it 1.24 each on average. These counts move charge from anions to cations, so they compare only between sites with like neighbours, and to about 0.03 electron. In our tests such counts followed large changes of a gradient, but not always those of about 10%. In a few test crystals an s electron was worth about +3.6 mm/s of shift, and a p electron −0.4."]}, "run_times": {"this_property": ["r²SCAN single point with electric field gradients, 2 runs (24 atoms): 37 s (180 k-points) and 68 s (384 k-points) on 16 vCPUs (Intel Xeon).", "r²SCAN single point (24 atoms, 180 k-points): 35 s on 16 vCPUs (Intel Xeon).", "Together these used 37 vCPU-minutes."]}}